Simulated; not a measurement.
{"formula": "La13Mg2", "space_group": "P-1", "property": "orbital make-up of the electronic states", "method": {"name": "r²SCAN, with Löwdin's projections of the states", "program": "our DFT code", "known_error": "In our tests on 61 crystals, our DFT code and VASP agreed within 0.05 eV on a centre and 1 point on a share nine times in ten, but another choice of orbitals often changes a share by 10 to 60% of itself, and typically moves a centre by 0.1 eV, or by 0.3 for an early metal's d and 0.7 for a metal's p."}, "notes": ["Our DFT code projects the states on free atoms' orbitals, made orthogonal by Löwdin's method, and our own script averages over energy, so counts and shares are approximate.", "A shell's centre is the mean energy of the middle 80% of its filled states, over all its element's atoms, and its marks are the means around their 10% and 90% points. Its count includes its share of the bonds, so a formally empty shell has one too.", "Energies are from the Fermi level, and states are counted down to −12 eV, or −17 for La 5d. A shell may have gaps between its marks, so its centre is a mean and needn't be a level. Weight in a distant band can pull a mark far out, and the centre too.", "Densities of states are of both spins, and are converged to about 5%, except beside narrow peaks and in dips. Those at the Fermi level are averaged over about 0.1 eV, so beside a steep edge they take in its tail.", "The rest of the states lies in shells that aren't named, such as most elements' outer s, or in no orbital, as between the atoms. Most metals' empty p shells aren't projected on, so their neighbours' counts and shares take in part of that weight.", "The d shell of La is wide enough to take in part of the neighbours' states, so its weight in the filled states and at the Fermi level can be too high.", "The f shell of La is empty in the free atom, so its count is mixed in from other states, and its weight in the filled states and at the Fermi level depends much on the projection."], "values": {"filled_shells": {"La 5d": {"electrons_per_atom": 2.4, "centre_eV": -0.92, "lower_mark_eV": -1.8, "upper_mark_eV": -0.2}, "La 4f": {"electrons_per_atom": 0.1, "centre_eV": -0.58, "lower_mark_eV": -1.4, "upper_mark_eV": -0.1}}, "states_at_the_fermi_level_per_eV_per_atom": 1.23, "mean_states_per_eV_per_atom_in_ranges_from_the_fermi_level": {"−1.5 to 0 eV": 1.41, "−0.3 to 0 eV": 1.24, "0 to 0.3 eV": 1.4, "0 to 1.5 eV": 1.69}, "shares_at_the_fermi_level_percent": {"La 5d": 79, "La 4f": 9, "the rest": 12}, "states_at_the_fermi_level_per_eV_per_atom_of_its_element": {"La 5d": 1.12, "La 4f": 0.12}}, "structure": {"cell": {"a": 6.663, "b": 9.122, "c": 9.898, "alpha": 63.2, "beta": 86.54, "gamma": 84.98}, "sites": [["La", "1a", 0, 0, 0], ["La", "2i", 0.1617, 0.2266, 0.2429], ["La", "2i", 0.1984, 0.4152, 0.8228], ["La", "2i", 0.2757, 0.5102, 0.4107], ["La", "2i", 0.3012, 0.655, 1.0014], ["La", "2i", 0.3387, 0.8358, 0.5933], ["La", "2i", 0.5059, 0.9103, 0.2061], ["Mg", "2i", 0.0458, 0.1563, 0.6182]], "relaxed_in": "r²SCAN", "starting_structure": "a calculated one from the Alexandria database"}, "ground_state": {"method": "r²SCAN", "program": "our DFT code", "energy_above_hull_meV_per_atom": 29, "magnetic_order": "none"}, "notes_on_the_results": {"notes": ["Within 1.5 eV of the Fermi level the density of states, per eV and atom and averaged over about 0.1 eV, is highest (2.40) at the upper end of that range. Within 1.5 eV of the Fermi level it is lowest (1.19) at −0.10 eV.", "The remaining notes are on the crystal's structure and ground state.", "Another structure of this formula, one from Alexandria in space group P-1 too but with its atoms arranged differently, lies 8 meV per atom below the crystal."]}, "run_times": {"this_property": ["Our DFT code, r²SCAN single point with density of states (15 atoms, 120 k-points, 640-point k-mesh for the density of states): 3.5 min on 16 vCPUs (AMD EPYC)."]}}